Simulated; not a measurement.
{"formula": "C8H9N3O2S2", "space_group": "P-1", "property": "effective masses", "method": {"name": "r²SCAN+rVV10 without spin–orbit coupling or phonons, as the bare bands' conductivity masses, averaged over each edge's carriers at 300 K", "program": "The DFT code and BoltzTraP2 26.3.1"}, "notes": ["A carrier's mass is the harmonic mean over directions.", "The distance to the next band is the least at one k-point, among the states within 0.1 eV of the edge.", "A density-of-states mass gives the effective density of states at 300 K, and can lie under the conductivity mass where a band isn't parabolic.", "Values are capped at 50 mₑ. A heavier mass is only rough, and the interpolation's noise can make it far too light.", "Coordinates of k are in the reciprocal axes of the conventional cell.", "The remaining notes are on the crystal's structure and ground state.", "In a crystal of molecules, the gap in r²SCAN+rVV10 was typically 35 to 45% narrower than by G₀W₀ in our tests."], "structure": {"cell": {"a": 7.182, "b": 8.066, "c": 8.385, "alpha": 82.89, "beta": 81.84, "gamma": 82.94}, "sites": [["C", "2i", 0.138, 0.2514, 0.0644], ["C", "2i", 0.2017, 0.4143, 0.3239], ["C", "2i", 0.2693, 0.7028, 0.4492], ["C", "2i", 0.2685, 0.5401, 0.5369], ["C", "2i", 0.2936, 0.8394, 0.5237], ["C", "2i", 0.3035, 0.53, 0.7004], ["C", "2i", 0.3304, 0.669, 0.7672], ["C", "2i", 0.3419, 0.9708, 0.7603], ["H", "2i", 0.0445, 0.3647, 0.0363], ["H", "2i", 0.0761, 0.1429, 0.0382], ["H", "2i", 0.243, 0.9706, 0.8712], ["H", "2i", 0.2867, 0.9657, 0.4619], ["H", "2i", 0.2772, 0.2575, -0.0057], ["H", "2i", 0.3096, 0.4087, 0.7714], ["H", "2i", 0.3084, 0.0845, 0.6807], ["H", "2i", 0.3569, 0.6662, 0.8917], ["H", "2i", 0.4855, 0.9635, 0.7903], ["O", "2i", 0.067, 0.8474, 0.2248], ["O", "2i", 0.4031, 0.771, 0.1438], ["N", "2i", 0.1907, 0.5449, 0.2129], ["N", "2i", 0.2385, 0.4006, 0.4776], ["N", "2i", 0.3222, 0.8235, 0.6799], ["S", "2i", 0.1581, 0.2181, 0.2768], ["S", "2i", 0.231, 0.7275, 0.2452]], "relaxed_in": "r²SCAN+rVV10", "starting_structure": "a measured one from the Crystallography Open Database"}, "values": {"electron_mass_mₑ": 10, "electron_masses_by_direction_mₑ": {"at 9° from b": 5.7, "at 18° from [101]": 14, "at 11° from [10−1]": 19}, "electron_density_of_states_mass_mₑ": 8.2, "effective_density_of_conduction_states_at_300_K_per_cm3": 5.9e+20, "conduction_bottom_at": "zone-boundary point k = (0.5, 0.5, 0)", "distance_to_the_next_conduction_band_eV": 0.13, "hole_mass_mₑ": 13, "hole_masses_by_direction_mₑ": {"along a": 5.5, "at 8° from the normal to the ab plane": 27, "at 2° from the normal to the ac plane": "over 50"}, "hole_density_of_states_mass_mₑ": 10, "effective_density_of_valence_states_at_300_K_per_cm3": 8.3e+20, "valence_top_at": "zone-boundary point k = (0.5, 0.5, 0.5)", "distance_to_the_next_valence_band_eV": 0.15}, "ground_state": {"method": "r²SCAN+rVV10", "program": "dft", "energy_above_hull_meV_per_atom": 252, "magnetic_order": "none"}, "notes_on_the_results": {"notes": ["Holes, whose edge lies at the zone-boundary point k = (0.5, 0.5, 0.5): 5.51 mₑ along a, 27.1 at 8° from the normal to the ab plane and 190 at 2° from the normal to the ac plane, with a harmonic mean of 13.4. Their density-of-states mass, with all bands and valleys, is 10.3 mₑ. At the edge's own wavevector, the next band lies 0.36 eV lower. Among the states within 0.1 eV of the edge, that vertical distance falls to about 0.15 eV.", "The remaining notes are on the crystal's structure and ground state.", "Its volume ends 6% smaller than in the measured structure from which it began. The calculation leaves out thermal and zero-point expansion."], "on_the_method": {"known_error": "We have no test on crystals of molecules or on bands as narrow as its electrons' and holes', whose masses depend strongly on the functional, and whose real carriers often hop as small polarons."}}, "run_times": {"this_property": ["r²SCAN+rVV10 single point with band energies, 5 runs (48 atoms, 24 k-points): from 6 s (bands at 1 k-point) to 37 s (bands at 320 k-points) on 16 vCPUs, summing to 2.3 min.", "BoltzTraP2, band interpolation and Boltzmann transport (48 atoms, 6 bands, 335 irreducible k-points): 3 s on 4 vCPUs (AMD EPYC).", "Together these used 37 vCPU-minutes."]}}